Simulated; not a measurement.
{"formula": "K2CuNbS4", "space_group": "Fddd", "property": "relaxed structure and ground state", "method": {"name": "revPBE+D3", "program": "dft", "in_general": "The crystal is relaxed with density functional theory in a plane-wave PAW code, using revPBE+D3, with spin. That is revPBE, a GGA functional, with the D3(BJ) correction for dispersion forces. DFT starts from a learned potential's guess (PET-MAD or PET-OMat) where that lies near the starting structure, and from the starting structure too where the guess goes far. A few collinear magnetic orders are tried wherever a moment survives, and the relaxation keeps the starting symmetry unless such an order lowers it. All this is at 0 K, for perfectly ordered crystals, without zero-point energy, spin–orbit coupling or a Hubbard U."}, "values": {"volume_Å3_per_atom": 24.82, "density_g_per_cm3": 3.03, "formation_energy_eV_per_atom": -1.033, "band_gap_eV": 1.98, "least_direct_gap_eV": 2.2, "magnetic_order": "none"}, "structure": {"origin_choice": 2, "cell": {"a": 5.51, "b": 12.766, "c": 22.584}, "sites": [["K", "16g", 0.125, 0.125, 0.4466], ["Cu", "8a", 0.125, 0.125, 0.125], ["Nb", "8b", 0.125, 0.125, 0.625], ["S", "32h", 0.1195, 0.2715, 0.9324]], "relaxed_in": "revPBE+D3", "starting_structure": "a measured one from the Crystallography Open Database", "before_relaxation": {"space_group": "Fddd", "origin_choice": 2, "cell": {"a": 5.585, "b": 13.132, "c": 23.126}, "sites": [["K", "16g", 0.125, 0.125, 0.4465], ["Cu", "8a", 0.125, 0.125, 0.125], ["Nb", "8b", 0.125, 0.125, 0.625], ["S", "32h", 0.1139, 0.274, 0.931]]}}, "measured": ["Measured at an unlisted temperature: a = 5.585 Å, b = 13.132 Å and c = 23.126 Å (Zeitschrift für Kristallographie 211, 931, 1996; COD 8103944). The relaxed volume is 6.3% smaller. In the measured cell, the relaxed fractional coordinates put every atom within 0.06 Å of its measured place."], "notes_on_the_results": {"notes": ["Relaxed K₂CuNbS₄: space group Fddd, 16 atoms in the primitive cell, 24.82 Å³ per atom, 3.03 g/cm³", "Neighbours: K has 8 S (4 at 3.32, 2 at 3.37 and 2 at 3.46 Å). Cu has 4 S at 2.33 Å and 2 Nb at 2.76 Å [CuS₄ tetrahedron, angles 106 to 112°]. Nb has 4 S at 2.29 Å and 2 Cu at 2.76 Å [NbS₄ tetrahedron]. S has 1 Nb at 2.29 Å, 1 Cu at 2.33 Å (Nb–S–Cu 73°) and 4 K (2 at 3.32, 1 at 3.37 and 1 at 3.46 Å). The shortest K–Cu distance is 3.83 Å and K–Nb 3.83 Å.", "Formation energy: −1.033 eV per atom, from bcc K (space group Im-3m), fcc Cu (space group Fm-3m), bcc Nb (space group Im-3m) and orthorhombic S₈ (space group Fddd).", "Magnetism: no moments survive from a start with parallel spins.", "Band gap (revPBE+D3): 1.98 eV, indirect, from a point near k = (0.47, 0, 0) to a point near k = (0, 0, 0.73). The least direct gap is 2.20 eV, at a point near k = (0.47, 0, 0). Here k is in the reciprocal axes of the conventional cell."]}, "run_times": {"this_calculation": ["revPBE+D3 single point, 2 runs (16 atoms): 29 s (160 k-points) and 36 s (20 k-points, spin-polarised) on 4 vCPUs (Intel Xeon).", "revPBE+D3 relaxation (16 atoms, 20 k-points, 6 steps): 33 s on 4 vCPUs (Intel Xeon).", "revPBE+D3 single point with band energies, 3 runs (16 atoms, 32 k-points): from 14 s (bands at 7 k-points) to 26 s (bands at 44 k-points) on 4 vCPUs (Intel Xeon), summing to 60 s.", "s-dftd3, D3 dispersion energies at several volumes (16 atoms): 1 s on 4 vCPUs (AMD EPYC).", "Together these used 11 vCPU-minutes."]}}